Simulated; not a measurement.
{"formula": "Y4PtIn12", "space_group": "Im-3m", "property": "electric field gradients and quadrupole couplings", "method": {"name": "r²SCAN", "program": "dft", "known_error": "In our tests on 74 crystals, 83 quadrupole couplings of various elements lay typically 10% from the measured ones, and within 25% four times in five, though small ones can be far off."}, "notes": ["The gradients are for atoms at rest. Vzz is the tensor's principal value of largest size. A coupling is the size of eQVzz/h, for the isotope's tabulated quadrupole moment Q (Stone, IAEA, INDC(NDS)-0833, 2021). A site's number counts its element's sites in the structure's order.", "Spin–orbit coupling is left out, which can move the gradients at and beside Pt and In. In our tests it moved some heavy elements' by next to nothing, and Bi's in Bi₂Se₃ by over half."], "caution": "Some of these results are doubtful; see the notes after them.", "structure": {"cell": {"a": 9.357}, "sites": [["Y", "8c", 0.25, 0.25, 0.25], ["Pt", "2a", 0, 0, 0], ["In", "12d", 0.25, 0, 0.5], ["In", "12e", 0.2856, 0, 0]], "relaxed_in": "r²SCAN", "starting_structure": "a guess, made by putting other elements into another crystal's structure, and relaxing or resizing it with learned potentials"}, "values": {"sites": {"Y": {"Vzz_1e21_V_per_m2": 4.28, "asymmetry": 0.0}, "Pt": {"Vzz_1e21_V_per_m2": 0.0}, "In1": {"Vzz_1e21_V_per_m2": 10.3, "asymmetry": 0.0, "Vzz_axis": "along ⟨100⟩", "isotope": "115In", "quadrupole_coupling_size_MHz": 193, "highest_NQR_line_MHz": 32.1}, "In2": {"Vzz_1e21_V_per_m2": -2.66, "asymmetry": 0.0, "Vzz_axis": "along ⟨100⟩ (towards a neighbouring Pt)", "isotope": "115In", "quadrupole_coupling_size_MHz": 49.7, "highest_NQR_line_MHz": 8.28}}}, "ground_state": {"method": "r²SCAN", "program": "dft", "energy_above_hull_meV_per_atom": 50, "magnetic_order": "none"}, "notes_on_the_results": {"notes": ["At In2, a coarser mesh of k-points changes the gradient by 12%.", "By Löwdin's projections, In1's p orbital along the axis of Vzz holds 0.57 electrons, and the two across it 0.75 each on average; In2's p orbital along the axis of Vzz holds 0.70 electrons, and the two across it 0.72 each on average. These counts move charge from anions to cations, so they compare only between sites with like neighbours, and to about 0.03 electron. In our tests an imbalance of under 0.2 electron followed the gradient poorly.", "At Y, a coarser mesh of k-points may change the gradient by up to a quarter, or by 0.04 × 10²¹ V/m² where it is small."]}, "run_times": {"this_property": ["r²SCAN single point with electric field gradients (17 atoms, 8×8×8 k-mesh): 12 s on 16 vCPUs (Intel Xeon).", "r²SCAN single point with electric field gradients (17 atoms, 6×6×6 k-mesh): 32 s on 4 vCPUs (Intel Xeon).", "r²SCAN single point (17 atoms, 6×6×6 k-mesh): 39 s on 4 vCPUs (Intel Xeon).", "Together these used 7.9 vCPU-minutes."]}}